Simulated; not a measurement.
{"formula": "Li6TcO6", "space_group": "P-1", "property": "band gap", "method": {"name": "HSE06, without phonons or spin–orbit coupling", "program": "dft", "known_error": "In our one test on a magnet of a 4d or 5d metal HSE06's gap was about 2 eV wider than the measured one, and in 44 magnetic insulators of 3d metals it missed by 0.7 eV on average."}, "notes": ["The least direct gap is taken within one spin.", "HSE06's band edges were sought on its k-mesh, at points where the ground state's bands lie at or near their edges, and where its own levels pointed to a narrower gap. So a place that symmetry doesn't fix is usually taken from those bands, and is only rough.", "An atomic sphere holds only a third to three quarters of a 4d or 5d ion's spin.", "Coordinates of k are in the reciprocal axes of the conventional cell.", "The remaining notes are on the crystal's structure and ground state.", "Without a U, r²SCAN can turn an insulating oxide or halide with moments into a metal.", "r²SCAN can give a metal moments that are too large, or that the real one lacks, and can choose the wrong order."], "caution": "Some of these results are doubtful; see the notes after them.", "structure": {"cell": {"a": 5.467, "b": 5.553, "c": 5.546, "alpha": 62.17, "beta": 62.76, "gamma": 60.82}, "sites": [["Li", "2i", 0.0752, 0.7199, 0.504], ["Li", "2i", 0.2698, 0.4924, 0.9158], ["Li", "2i", 0.4978, 0.0899, 0.7047], ["Tc", "1a", 0, 0, 0], ["O", "2i", 0.0898, 0.3558, 0.791], ["O", "2i", 0.2091, 0.8937, 0.6521], ["O", "2i", 0.3492, 0.807, 0.0993]], "relaxed_in": "r²SCAN", "starting_structure": "a calculated one from the Open Quantum Materials Database"}, "values": {"band_gap_eV": 1.34, "gap_type": "indirect", "valence_top_at": "near k = (−0.07, 0.49, 0.2)", "conduction_bottom_at": "Γ", "least_direct_gap_eV": 1.41, "least_direct_gap_at": "near k = (−0.01, 0.49, 0.27)", "sizes_of_the_largest_moments_within_atomic_spheres_μB": {"Tc": 0.52}}, "ground_state": {"method": "r²SCAN", "program": "dft", "energy_above_hull_meV_per_atom": 60, "band_gap_eV": 0.0, "magnetic_order": "ferromagnetic", "kind_of_order_is_decided_in_this_method": false}, "notes_on_the_results": {"notes": ["Both edges belong to the majority spin.", "HSE06 can hold up moments and open a false gap in a compound of a 4d or 5d metal that is really a metal, as many ruthenates and molybdates are.", "The structure was relaxed as a metal's, since r²SCAN leaves it no gap.", "The remaining notes are on the crystal's structure and ground state.", "The magnetic order is undecided, since the lowest states are too close to rank with confidence.", "The gap depends on the order: in r²SCAN and on the same k-points, another state, with opposed spins and no net moment, has a gap of 0.30 eV."]}, "run_times": {"this_property": ["HSE06 single point with band energies, 2 runs (13 atoms, 5×5×5 k-mesh, spin-polarised): 63 s (bands at 14 k-points) and 76 s (bands at 16 k-points) on 16 vCPUs (Intel Xeon)."]}}